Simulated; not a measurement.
{"formula": "MgPuS2", "space_group": "P-3m1", "property": "orbital make-up of the electronic states", "method": {"name": "r²SCAN, with Löwdin's projections of the states", "program": "our DFT code", "known_error": "In our tests on 61 crystals, our DFT code and VASP agreed within 0.05 eV on a centre and 1 point on a share nine times in ten, but another choice of orbitals often changes a share by 10 to 60% of itself, and typically moves a centre by 0.1 eV, or by 0.3 for an early metal's d and 0.7 for a metal's p."}, "notes": ["Our DFT code projects the states on free atoms' orbitals, made orthogonal by Löwdin's method, and our own script averages over energy, so counts and shares are approximate.", "A shell's centre is the mean energy of the middle 80% of its filled states, over all its element's atoms, and its marks are the means around their 10% and 90% points. Its count includes its share of the bonds, so a formally empty shell has one too.", "Energies are from the Fermi level, and states are counted down to −12 eV, or −17 for Pu 6d and S 3p. A shell may have gaps between its marks, so its centre is a mean and needn't be a level. Weight in a distant band can pull a mark far out, and the centre too.", "In reality the 5f states of Pu are much changed by spin–orbit coupling and by correlation, which are left out, so their figures are only a rough guide.", "Densities of states are of both spins, and are converged to about 5%, except beside narrow peaks and in dips. Those at the Fermi level are averaged over about 0.1 eV, so beside a steep edge they take in its tail.", "The rest of the states lies in shells that aren't named, such as most elements' outer s, or in no orbital, as between the atoms. Most metals' empty p shells aren't projected on, so their neighbours' counts and shares take in part of that weight.", "The d shell of Pu is wide enough to take in part of the neighbours' states, so its weight in the filled states and at the Fermi level can be too high.", "The remaining notes are on the crystal's structure and ground state.", "A partly filled 5f shell has several states in r²SCAN, and a calculation can end in one that is up to 0.1 eV per atom above the lowest, with another gap and another ranking of the magnetic orders. In our tests, r²SCAN's volumes for metals with moments on plutonium ran from 6% too small to 10% too large.", "The ground state's moments on plutonium are the spins alone, without the orbital moments that spin–orbit coupling brings. The real moments on plutonium, and their order, may be quite different, and in many such metals they vanish.", "DFT can miss strong correlation in the 5f bands of plutonium, so the real states at the Fermi level may be quite different.", "The ground state's two gaps alone don't show whether spin–orbit coupling has inverted the bands.", "r²SCAN can give a metal moments that are too large, or that the real one lacks, and can choose the wrong order."], "caution": "The crystal's structure or ground state is in some doubt; see the notes after the results.", "values": {"filled_shells": {"Pu 6d": {"electrons_per_atom": 2.2, "centre_eV": null, "lower_mark_eV": null, "upper_mark_eV": -0.7}, "Pu 5f": {"electrons_per_atom": 5.4, "centre_eV": -1.25, "lower_mark_eV": -2.4, "upper_mark_eV": -0.6}, "S 3p": {"electrons_per_atom": 4.8, "centre_eV": -4.53, "lower_mark_eV": -6.2, "upper_mark_eV": -3.2}}, "states_at_the_fermi_level_per_eV_per_atom": null, "mean_states_per_eV_per_atom_in_ranges_from_the_fermi_level": {"−1.5 to 0 eV": 0.82, "−0.3 to 0 eV": 0.043, "0 to 0.3 eV": 1.1, "0 to 1.5 eV": 0.47}, "shares_at_the_fermi_level_percent": {"Pu 5f": 91, "S 3p": 4, "Pu 6d": 4, "the rest": 1}, "states_at_the_fermi_level_per_eV_per_atom_of_its_element": null}, "structure": {"cell": {"a": 3.765, "c": 19.542}, "sites": [["Mg", "1a", 0, 0, 0], ["Mg", "2d", "1/3", "2/3", 0.1521], ["Pu", "1b", 0, 0, 0.5], ["Pu", "2d", "1/3", "2/3", 0.6779], ["S", "2c", 0, 0, 0.2265], ["S", "2d", "1/3", "2/3", 0.4108], ["S", "2d", "1/3", "2/3", 0.924]], "relaxed_in": "r²SCAN", "starting_structure": "a calculated one from the Alexandria database"}, "ground_state": {"method": "r²SCAN", "program": "our DFT code", "energy_above_hull_meV_per_atom": 37, "magnetic_order": "ferrimagnetic", "kind_of_order_is_decided_in_this_method": false}, "notes_on_the_results": {"notes": ["Part of Pu 6d lies far down, among the s bands, which pull its lower mark down to −13.6 eV, and can pull its centre too, which comes out at −4.72 eV, so neither is given as a value.", "No value is given for the states at the Fermi level, since the states vary too steeply with energy there for an average to describe them.", "Within 1.5 eV of the Fermi level the density of states, per eV and atom and averaged over about 0.1 eV, is highest (2.36) at −1.30 eV. It stays above half of that from −1.48 to −1.12 eV. Within 1.5 eV of the Fermi level it is lowest (0.060) at −0.15 eV.", "The remaining notes are on the crystal's structure and ground state.", "The magnetic order is undecided, since the lowest states are too close to rank with confidence.", "The ground state's bands, in r²SCAN, touch or overlap only slightly, and that functional can close a real gap."]}, "run_times": {"this_property": ["Our DFT code, r²SCAN single point with density of states (12 atoms, 363 k-points, 1,600-point k-mesh for the density of states, spin-polarised): 66 s on 16 vCPUs (Intel Xeon)."]}}